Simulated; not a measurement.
{"formula": "Y2Te3", "space_group": "C2/c", "property": "electric field gradients and quadrupole couplings", "method": {"name": "r²SCAN+rVV10", "program": "dft", "known_error": "In our tests on 74 crystals, 83 quadrupole couplings of various elements lay typically 10% from the measured ones, and within 25% four times in five, though small ones can be far off."}, "notes": ["The gradients are for atoms at rest. Vzz is the tensor's principal value of largest size. A site's number counts its element's sites in the structure's order.", "Spin–orbit coupling is left out, which can move the gradients at and beside Te. In our tests it moved some heavy elements' by next to nothing, and Bi's in Bi₂Se₃ by over half.", "The remaining notes are on the crystal's structure and ground state.", "Without spin–orbit coupling, a narrow gap in r²SCAN+rVV10 of a compound of Sb, Te, Hg or Tl can be too wide as well as too narrow.", "With spin–orbit coupling a gap in r²SCAN+rVV10 is usually too narrow, so it needn't be nearer the real one than the gap without."], "caution": "The crystal's structure or ground state is in some doubt; see the notes after the results.", "values": {"sites": {"Y1": {"Vzz_1e21_V_per_m2": 1.71, "asymmetry": 0.12}, "Y2": {"Vzz_1e21_V_per_m2": -3.67, "asymmetry": 0.08}, "Te1": {"Vzz_1e21_V_per_m2": -12.2, "asymmetry": 0.19, "Vzz_axis": "at 86° to its shortest bond (to Y)"}, "Te2": {"Vzz_1e21_V_per_m2": 4.46, "asymmetry": 0.63, "Vzz_axis": "towards a neighbouring Y"}}}, "structure": {"cell": {"a": 7.557, "b": 12.983, "c": 7.489, "beta": 109.49}, "sites": [["Y", "4e", 0, 0.2482, 0.25], ["Y", "4e", 0, 0.5853, 0.25], ["Te", "4c", 0.25, 0.25, 0], ["Te", "8f", 0.2464, 0.4162, 0.4998]], "relaxed_in": "r²SCAN+rVV10", "starting_structure": "a calculated one from the Alexandria database"}, "ground_state": {"method": "r²SCAN+rVV10", "program": "dft", "energy_above_hull_meV_per_atom": 31, "magnetic_order": "none"}, "notes_on_the_results": {"notes": ["By Löwdin's projections, Te1's p orbital along the axis of Vzz holds 1.64 electrons, and the two across it 1.53 each on average; Te2's p orbital along the axis of Vzz holds 1.52 electrons, and the two across it 1.56 each on average. These counts move charge from anions to cations, so they compare only between sites with like neighbours, and to about 0.03 electron. In our tests an imbalance of under 0.2 electron followed the gradient poorly.", "The remaining notes are on the crystal's structure and ground state.", "The crystal lies 31 meV per atom above another structure of this formula, one from the Materials Project in space group Fddd."]}, "run_times": {"this_property": ["r²SCAN+rVV10 single point with electric field gradients (10 atoms, 5×5×5 k-mesh): 9 s on 16 vCPUs (AMD EPYC).", "r²SCAN+rVV10 single point (10 atoms, 5×5×5 k-mesh): 36 s on 16 vCPUs (AMD EPYC).", "Together these used 12 vCPU-minutes."]}}